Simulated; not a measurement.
{"formula": "Sn3(BF4)F5", "space_group": "P2_1/c", "property": "electric field gradients and quadrupole couplings", "method": {"name": "r²SCAN+rVV10", "program": "dft", "known_error": "In our tests on 74 crystals, 83 quadrupole couplings of various elements lay typically 10% from the measured ones, and within 25% four times in five, though small ones can be far off."}, "notes": ["The gradients are for atoms at rest. Vzz is the tensor's principal value of largest size. A coupling is the size of eQVzz/h, for the isotope's tabulated quadrupole moment Q (Stone, IAEA, INDC(NDS)-0833, 2021). A site's number counts its element's sites in the structure's order.", "Spin–orbit coupling is left out, which can move the gradients at and beside Sn. In our tests it moved some heavy elements' by next to nothing, and Bi's in Bi₂Se₃ by over half.", "The remaining notes are on the crystal's structure and ground state.", "The gap of a halide in r²SCAN+rVV10 is typically 25 to 35% too narrow, by our tests."], "caution": "Some of these results are doubtful; see the notes after them.", "values": {"sites": {"Sn1": {"Vzz_1e21_V_per_m2": -16.7, "asymmetry": 0.19}, "Sn2": {"Vzz_1e21_V_per_m2": -19.0, "asymmetry": 0.46}, "Sn3": {"Vzz_1e21_V_per_m2": -24.9, "asymmetry": 0.25}, "B": {"Vzz_1e21_V_per_m2": -0.28, "asymmetry": 0.27, "Vzz_axis": "towards a neighbouring F", "isotope": "11B", "quadrupole_coupling_size_MHz": 0.272, "highest_NQR_line_MHz": 0.138}, "F1": {"Vzz_1e21_V_per_m2": 8.47, "asymmetry": 0.53}, "F2": {"Vzz_1e21_V_per_m2": 10.1, "asymmetry": 0.19}, "F3": {"Vzz_1e21_V_per_m2": 8.68, "asymmetry": 0.59}, "F4": {"Vzz_1e21_V_per_m2": 6.53, "asymmetry": 0.91}, "F5": {"Vzz_1e21_V_per_m2": 7.37, "asymmetry": 0.66}, "F6": {"Vzz_1e21_V_per_m2": 15.0, "asymmetry": 0.01}, "F7": {"Vzz_1e21_V_per_m2": 14.2, "asymmetry": 0.1}, "F8": {"Vzz_1e21_V_per_m2": 14.0, "asymmetry": 0.11}, "F9": {"Vzz_1e21_V_per_m2": 14.2, "asymmetry": 0.06}}}, "structure": {"cell": {"a": 9.929, "b": 7.467, "c": 10.668, "beta": 98.03}, "sites": [["Sn", "4e", 0.0555, 0.1576, 0.1805], ["Sn", "4e", 0.2132, 0.6371, 0.0604], ["Sn", "4e", 0.3228, 0.1094, 0.9415], ["B", "4e", 0.4154, 0.5936, 0.8038], ["F", "4e", 0.0489, 0.6115, 0.9066], ["F", "4e", 0.0699, 0.7317, 0.1732], ["F", "4e", 0.18, 0.1249, 0.773], ["F", "4e", 0.1708, 0.5895, 0.4753], ["F", "4e", 0.1872, 0.2742, 0.0176], ["F", "4e", 0.3888, 0.0556, 0.3769], ["F", "4e", 0.3606, 0.5604, 0.6766], ["F", "4e", 0.3479, 0.7434, 0.8458], ["F", "4e", 0.4467, 0.1272, 0.6868]], "relaxed_in": "r²SCAN+rVV10", "starting_structure": "a measured one from the Crystallography Open Database"}, "ground_state": {"method": "r²SCAN+rVV10", "program": "dft", "energy_above_hull_meV_per_atom": 0, "magnetic_order": "none"}, "notes_on_the_results": {"notes": ["By Löwdin's projections, B's p orbital along the axis of Vzz holds 0.52 electrons, and the two across it 0.51 each on average. These counts move charge from anions to cations, so they compare only between sites with like neighbours, and to about 0.03 electron. In our tests an imbalance of under 0.2 electron followed the gradient poorly.", "Where the asymmetry is near 1, Vzz's sign and axis say little.", "The remaining notes are on the crystal's structure and ground state.", "The crystal's relaxation moved far from the starting structure.", "Its volume ends 7% smaller and its cell's a ends 8% shorter than in the measured structure from which it began. The calculation leaves out thermal and zero-point expansion."]}, "run_times": {"this_property": ["r²SCAN+rVV10 single point with electric field gradients (52 atoms, 54 k-points): 34 s on 16 vCPUs (AMD EPYC).", "r²SCAN+rVV10 single point (52 atoms, 54 k-points): 51 s on 16 vCPUs (AMD EPYC).", "Together these used 23 vCPU-minutes."]}}